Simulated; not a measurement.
{"formula": "Ti9InAl2", "space_group": "P4/mmm", "property": "Bader charges", "method": {"name": "r²SCAN, with Bader's analysis of the density", "program": "our DFT code", "known_error": "In our tests on over 100 crystals, our DFT code's and VASP's mean charges of an element differed by 0.01 e in the median, and by about 0.3 e at most, in perchlorates, where our DFT code's match a calculation with all the electrons."}, "notes": ["Sites are numbered by element in the order of the structure's list, and are given only where an element's atoms differ by 0.05 e or more.", "A Bader charge is not an oxidation state: in a salt it's usually smaller, and in an alloy it also counts how the atoms share the space.", "Our own script averages the atoms' charges, and gives any maximum of the density on a bond between two like atoms of a non-metal or metalloid to those atoms.", "Electrons between the atoms, as in an electride, count as an atom's unless the density has a maximum there.", "The remaining notes are on the crystal's structure and ground state.", "r²SCAN can give a metal moments that are too large, or that the real one lacks, and can choose the wrong order."], "caution": "The crystal's structure or ground state is in some doubt; see the notes after the results.", "structure": {"cell": {"a": 4.1, "c": 12.221}, "sites": [["Ti", "1a", 0, 0, 0], ["Ti", "2e", 0, 0.5, 0.5], ["Ti", "2g", 0, 0, 0.3366], ["Ti", "4i", 0, 0.5, 0.1749], ["In", "1c", 0.5, 0.5, 0], ["Al", "2h", 0.5, 0.5, 0.336]], "relaxed_in": "r²SCAN", "starting_structure": "a calculated one from the Alexandria database"}, "values": {"mean_charges_e": {"Ti": 0.48, "In": -1.63, "Al": -1.34}, "charges_of_unlike_sites_e": {"Ti1": 0.6, "Ti2": 0.44, "Ti3": 0.46, "Ti4": 0.48}, "mean_basin_volumes_Å3": {"Ti": 14.8, "In": 27.0, "Al": 22.5}}, "ground_state": {"method": "r²SCAN", "program": "our DFT code", "energy_above_hull_meV_per_atom": 29, "magnetic_order": "antiferromagnetic", "kind_of_order_is_decided_in_this_method": false}, "notes_on_the_results": {"notes": ["The remaining notes are on the crystal's structure and ground state.", "The magnetic order is undecided, since the lowest states are too close to rank with confidence."]}, "run_times": {"this_property": ["Our DFT code, r²SCAN single point with Bader charges (12 atoms, 486 k-points, spin-polarised): 62 s on 16 vCPUs (AMD EPYC)."]}}